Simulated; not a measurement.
{"formula": "HfMn3Pt12", "space_group": "P4/mmm", "property": "plasma frequency and Fermi velocity", "method": {"name": "r²SCAN", "program": "The DFT code and BoltzTraP2 26.3.1", "known_error": "In our tests on 28 metals, its plasma frequencies missed the measured ones by 13% in the median and were mostly too high, most of all in the magnets Fe and FeSn, at 1.7 and 2.6 times the measured."}, "notes": ["BoltzTraP2 interpolated the bands from 3750 irreducible k-points. The sums over the Fermi surface are at 300 K, without spin–orbit coupling. The plasma frequency is Drude's, unscreened. All electrons are taken to have one mean free path λ, which isn't calculated. Correlations that make electrons heavier are left out.", "These are the figures of the magnetic order that is given, and can change much with that order.", "The remaining notes are on the crystal's structure and ground state.", "r²SCAN can give a metal moments that are too large, or that the real one lacks, and can choose the wrong order."], "values": {"plasma_frequency_eV": 4.24, "rms_fermi_velocity_1e5_m_per_s": 3.89, "resistivity_times_mean_free_path_1e-16_ohm_m2": 12.2, "lowest_plasma_frequency_eV": 3.75, "highest_plasma_frequency_eV": 4.47, "resistivity_times_mean_free_path_along_best_axis_1e-16_ohm_m2": 11.1, "resistivity_times_mean_free_path_along_worst_axis_1e-16_ohm_m2": 15.2, "spin_polarisation_of_current_percent": 10}, "structure": {"cell": {"a": 3.941, "c": 15.708}, "sites": [["Hf", "1a", 0, 0, 0], ["Mn", "1b", 0, 0, 0.5], ["Mn", "2g", 0, 0, 0.255], ["Pt", "1c", 0.5, 0.5, 0], ["Pt", "1d", 0.5, 0.5, 0.5], ["Pt", "2h", 0.5, 0.5, 0.2525], ["Pt", "4i", 0, 0.5, 0.1281], ["Pt", "4i", 0, 0.5, 0.3768]], "relaxed_in": "r²SCAN", "starting_structure": "a calculated one from the Alexandria database"}, "ground_state": {"method": "r²SCAN", "program": "dft", "energy_above_hull_meV_per_atom": 4, "magnetic_order": "ferromagnetic"}, "notes_on_the_results": {"notes": ["The plasma frequency is 4.47 eV in the ab plane and 3.75 along c, with a root mean square of 4.24.", "The resistivity times λ is 11.1 × 10⁻¹⁶ Ω m² in the ab plane and 15.2 along c, with a harmonic mean of 12.2.", "The mean plasma frequency is 3.14 eV for the majority spin and 2.85 eV for the minority spin, which add in squares. In these sums the two spins have 0.40 and 0.29 states per eV and atom, with root-mean-square velocities of 3.77 and 4.06 × 10⁵ m/s. With one relaxation time, the current's spin polarisation is 10%, in favour of the majority spin."]}, "run_times": {"this_property": ["r²SCAN single point with band energies, 36 runs (16 atoms, 1,152 k-points, spin-polarised): from 58 s (bands at 160 k-points) to 4.0 min (bands at 182 k-points) on 16 vCPUs, summing to 86 min.", "BoltzTraP2, band interpolation and Boltzmann transport, 5 runs (16 atoms, 26 bands): from 6 s (44 irreducible k-points) to 26 s (1,377 irreducible k-points) on 4 vCPUs (AMD EPYC), summing to 61 s.", "BoltzTraP2, band interpolation and Boltzmann transport (16 atoms, 26 bands, 3,750 irreducible k-points): 87 s on 32 vCPUs (AMD EPYC).", "Together these used 24 vCPU-hours."]}}